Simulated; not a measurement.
{"material": "amorphous SiO₂/largely crystalline HfO₂ with an oxide layer of 50% Be and 50% V", "family": "dipole layers between amorphous silica and largely crystalline hafnia", "design": {"dopant": "V", "codopant": "Be", "share": 50}, "added_cations_1e14_per_cm2": {"Be": 3.63, "V": 3.63}, "method": "Learned potentials made this structure. NEP89 quenched the two films, and PET-MAD relaxed them, and then, with every mass set to 25 u, melted the middle of the stack at 5000 K, held it at 3200 K for 4.5 ps, cooled it to 1400 K in 9 ps and then to 100 K, and relaxed it. r²SCAN at 500 eV (PAW, Γ point, dipole correction) then relaxed it for up to 12 steps, towards 0.12 eV/Å. Atoms tagged 0 stayed where the potentials put them, and those tagged 2 moved as one body. The undoped stacks' and crystalline oxides' values were calculated beforehand in the DFT code, with the same PAW files. A threshold shift is the vacuum step of a blank, which is the same stack with a layer of HfO₂, less this stack's.", "check_against_measurements": "This method missed its check: for six elements, differences between mean shifts were 0.32 V off, where 0.25 was allowed and predicting no change gives 0.44. That supports a large change's direction, and not its size. The other quantities are unchecked. No measured shift was compared for Be. No measured shift was compared for V.", "limits": "There is no silicon channel, gate metal or fixed charge, and the layer was put at the interface by hand. The potentials have no explicit long-range electrostatics. PET-MAD's energies favour large dipoles more than r²SCAN's do, so it probably exaggerates differences between layers. The slab's free faces can set its gap. The melt's height is fixed by an assumed volume for each oxide, which the added thickness mostly repeats.", "note": "This is one small glass. Its step scatters from glass to glass by 0.6 to 1.2 V, depending on the layer, so only the mean of many is a prediction. A state's shares are as the DFT code divides it among the atoms, and another division would give other shares.", "zero_of_the_shifts": "The blank only adds HfO₂ to HfO₂, which should shift nothing, yet its vacuum step lies 0.26 ± 0.05 V from that of the stack with no layer, for an unknown cause. So the zero of these shifts is unsure by about that much, and those from the blank were mostly more negative than the measured ones.", "threshold_shift_of_all_cells_V": {"mean": 0.004, "standard_error": 0.084, "cells": 123, "mean_from_the_stack_with_no_layer": 0.261}, "left_out_of_the_mean_because": "the gap was under 0.2 eV", "r2SCAN": {"vacuum_step_hafnia_less_silica_eV": -3.593, "slab_gap_eV": 0.004, "highest_filled_state_shares": {"O": 0.41, "Si": 0.01, "Hf": 0.02, "V": 0.55, "Be": 0.0}, "lowest_empty_state_shares": {"O": 0.77, "Si": 0.03, "Hf": 0.01, "V": 0.19, "Be": 0.0}, "threshold_shift_V": 2.022, "largest_force_left_eV_per_angstrom": 0.668, "dopants": {"Be": {"effective_coordination_number": 2.93, "oxygen_bond_angstrom": 1.572, "share_of_its_oxygens_on_Si": 0.64, "share_of_its_oxygens_on_Hf": 0.36}, "V": {"effective_coordination_number": 3.73, "oxygen_bond_angstrom": 1.728, "share_of_its_oxygens_on_Si": 0.41, "share_of_its_oxygens_on_Hf": 0.53}}, "Si_O_Si_bridges": 40, "oxygens_on_one_Si": 16, "O_O_bonds": 0}, "structure_from_the_learned_potentials": {"cell_angstrom": [10.5, 10.5, 29.0], "elements": "O Si Si O O Si Si O O Si O O O O O O Si Si O O O O O Si O O O O O Si O O Si Si Si O O O O O Si O Si O O Si O Si O O O O O O Si Si Si O Si O Si O O O O O Si Si Si O O O O O O O Hf O O Hf Hf O Hf O Hf O O Hf O O O Hf O O Hf O Hf O O Hf O O O O Hf O O O Hf Hf O O O Hf O Hf O Hf O O O Hf O Hf O Hf O O O Hf O O Hf O O Hf O Hf O O O Hf O O O V Be O Be Be O O O O O V Be O O O O V O O O V", "tags": "0111011010010010000011001111000001011000110100110100011000110100110110001221211212112121121222211112112222122112222121112112211212111221221121221111111111111111111111", "positions_angstrom": [[3.617, 1.126, 7.507], [9.251, 1.831, 14.048], [7.374, 0.861, 11.908], [8.188, 1.002, 10.534], [2.63, 7.328, 5.68], [7.003, 6.527, 12.071], [1.514, 1.408, 10.963], [6.095, 4.151, 5.918], [7.853, 7.113, 13.43], [1.507, 3.139, 6.303], [9.418, 0.23, 6.134], [1.992, 8.473, 10.054], [2.141, 4.634, 6.064], [0.182, 6.115, 6.126], [6.11, 3.058, 10.314], [10.441, 2.784, 5.971], [6.279, 2.517, 6.108], [1.749, 6.162, 6.456], [7.219, 9.412, 6.986], [8.988, 1.961, 8.057], [1.283, 9.713, 16.11], [9.332, 3.174, 13.282], [2.459, 2.173, 5.406], [8.832, 9.543, 7.087], [6.584, 4.956, 12.253], [3.869, 9.297, 11.732], [6.406, 10.091, 11.825], [1.74, 7.887, 12.57], [9.32, 8.074, 6.691], [2.61, 7.685, 8.776], [4.846, 8.746, 6.447], [6.202, 2.205, 7.707], [6.778, 5.261, 6.908], [0.983, 8.11, 15.92], [9.443, 6.507, 7.062], [0.159, 1.365, 10.085], [6.641, 2.197, 12.523], [1.699, 2.822, 7.898], [9.465, 6.393, 8.694], [7.808, 2.2, 5.656], [1.022, 6.488, 12.09], [5.715, 7.479, 12.06], [3.26, 8.761, 6.224], [0.067, 6.935, 10.89], [5.09, 1.649, 5.391], [9.194, 1.832, 6.432], [2.793, 1.614, 9.99], [2.295, 9.033, 11.517], [9.324, 9.931, 8.586], [7.943, 6.748, 10.81], [3.969, 6.852, 9.09], [2.619, 8.9, 7.702], [6.53, 4.688, 8.408], [1.601, 10.493, 11.762], [5.959, 3.515, 11.839], [3.077, 2.262, 8.534], [6.088, 8.315, 7.353], [6.265, 6.781, 6.863], [9.337, 6.065, 10.269], [1.664, 2.694, 12.044], [3.602, 1.123, 5.876], [4.34, 3.61, 12.16], [8.343, 5.433, 6.563], [1.749, 6.509, 8.064], [8.39, 0.549, 13.263], [0.252, 5.476, 13.073], [5.746, 3.326, 8.785], [9.292, 0.929, 9.299], [5.308, 9.019, 12.36], [5.972, 8.356, 8.986], [3.092, 10.142, 5.374], [4.138, 3.494, 8.634], [6.354, 9.61, 19.865], [0.26, 7.848, 21.603], [0.309, 9.599, 23.558], [3.827, 0.582, 18.589], [1.675, 9.598, 22.083], [1.218, 7.718, 17.592], [2.033, 7.162, 15.221], [6.923, 2.591, 22.101], [10.472, 7.848, 19.51], [5.512, 0.846, 21.613], [8.519, 2.227, 17.483], [6.727, 2.676, 19.922], [9.515, 4.342, 23.193], [8.236, 1.593, 15.391], [8.367, 9.595, 23.623], [10.462, 4.209, 19.402], [1.662, 4.338, 18.141], [8.035, 4.341, 21.815], [3.958, 9.364, 16.463], [6.923, 6.092, 22.101], [3.11, 9.596, 23.617], [8.369, 6.095, 23.623], [1.674, 2.597, 22.08], [1.342, 9.493, 19.806], [5.348, 7.642, 19.54], [4.131, 2.711, 19.854], [9.419, 2.406, 19.368], [6.927, 9.593, 22.097], [6.712, 6.025, 19.931], [7.737, 9.286, 15.514], [5.553, 2.591, 23.574], [5.508, 4.34, 21.615], [1.673, 6.098, 22.083], [2.789, 7.848, 21.799], [9.451, 6.017, 19.626], [8.038, 7.843, 21.81], [9.513, 7.844, 23.193], [5.459, 4.217, 19.523], [4.193, 5.793, 19.377], [5.509, 7.837, 21.614], [8.368, 2.591, 23.626], [9.516, 0.844, 23.192], [5.554, 6.089, 23.574], [2.646, 9.619, 17.85], [0.258, 4.346, 21.602], [5.53, 1.047, 19.517], [7.857, 6.502, 16.036], [5.615, 4.05, 15.078], [0.311, 2.597, 23.559], [2.71, 2.439, 18.392], [8.913, 4.293, 17.863], [4.256, 4.345, 23.195], [5.553, 9.593, 23.564], [2.599, 6.19, 18.269], [1.434, 6.28, 19.899], [2.792, 0.845, 21.797], [10.406, 2.478, 16.646], [4.257, 7.844, 23.195], [3.554, 8.075, 18.797], [9.36, 0.363, 17.726], [10.489, 0.669, 19.528], [2.788, 4.35, 21.799], [0.309, 6.095, 23.56], [7.866, 9.522, 18.287], [0.263, 0.851, 21.601], [4.258, 0.844, 23.194], [6.888, 0.914, 17.96], [1.368, 2.537, 19.952], [8.04, 0.844, 21.806], [7.991, 6.137, 18.153], [3.111, 2.596, 23.61], [3.111, 6.098, 23.614], [2.315, 5.473, 11.568], [5.046, 4.525, 16.472], [4.558, 9.271, 15.189], [3.668, 5.683, 16.406], [9.831, 4.37, 12.397], [7.855, 0.147, 14.801], [1.383, 0.852, 18.01], [2.394, 1.979, 16.083], [0.181, 1.139, 14.464], [2.744, 4.647, 14.093], [4.421, 3.276, 17.495], [2.707, 4.087, 12.493], [2.744, 5.849, 15.092], [6.588, 7.84, 18.03], [9.111, 7.894, 17.956], [5.259, 9.231, 13.961], [9.419, 4.595, 10.924], [8.328, 7.68, 14.989], [9.185, 9.546, 19.875], [6.312, 4.918, 17.664], [10.049, 7.878, 15.206], [0.926, 1.24, 16.083]]}, "structure_after_r2SCAN": {"cell_angstrom": [10.5, 10.5, 29.0], "elements": "O Si Si O O Si Si O O Si O O O O O O Si Si O O O O O Si O O O O O Si O O Si Si Si O O O O O Si O Si O O Si O Si O O O O O O Si Si Si O Si O Si O O O O O Si Si Si O O O O O O O Hf O O Hf Hf O Hf O Hf O O Hf O O O Hf O O Hf O Hf O O Hf O O O O Hf O O O Hf Hf O O O Hf O Hf O Hf O O O Hf O Hf O Hf O O O Hf O O Hf O O Hf O Hf O O O Hf O O O V Be O Be Be O O O O O V Be O O O O V O O O V", "tags": "0111011010010010000011001111000001011000110100110100011000110100110110001221211212112121121222211112112222122112222121112112211212111221221121221111111111111111111111", "positions_angstrom": [[3.617, 1.126, 7.507], [9.11, 1.377, 13.828], [7.238, 0.766, 11.703], [8.13, 1.026, 10.417], [2.63, 7.328, 5.68], [6.925, 6.413, 11.994], [1.505, 1.269, 10.907], [6.095, 4.151, 5.918], [7.845, 6.938, 13.293], [1.507, 3.139, 6.303], [9.418, 0.23, 6.134], [2.059, 8.405, 10.134], [2.141, 4.634, 6.064], [0.182, 6.115, 6.126], [6.139, 3.02, 10.29], [10.441, 2.784, 5.971], [6.279, 2.517, 6.108], [1.749, 6.162, 6.456], [7.219, 9.412, 6.986], [8.988, 1.961, 8.057], [1.356, 9.189, 15.74], [9.28, 2.767, 13.116], [2.459, 2.173, 5.406], [8.832, 9.543, 7.087], [6.436, 4.876, 12.258], [3.773, 9.133, 12.16], [6.166, 10.105, 11.388], [1.557, 7.76, 12.607], [9.32, 8.074, 6.691], [2.61, 7.685, 8.776], [4.846, 8.746, 6.447], [6.202, 2.205, 7.707], [6.778, 5.261, 6.908], [1.007, 7.604, 15.603], [9.443, 6.507, 7.062], [0.148, 1.255, 10.063], [6.554, 2.055, 12.458], [1.699, 2.822, 7.898], [9.465, 6.393, 8.694], [7.808, 2.2, 5.656], [0.912, 6.307, 12.125], [5.717, 7.484, 12.115], [3.26, 8.761, 6.224], [-0.031, 6.774, 10.926], [5.09, 1.649, 5.391], [9.194, 1.832, 6.432], [2.787, 1.546, 9.961], [2.241, 8.897, 11.636], [9.324, 9.931, 8.586], [7.832, 6.571, 10.712], [3.969, 6.852, 9.09], [2.619, 8.9, 7.702], [6.53, 4.688, 8.408], [1.62, 10.4, 11.764], [5.898, 3.402, 11.818], [3.077, 2.262, 8.534], [6.088, 8.315, 7.353], [6.265, 6.781, 6.863], [9.266, 5.922, 10.225], [1.56, 2.569, 11.96], [3.602, 1.123, 5.876], [4.263, 3.436, 12.022], [8.343, 5.433, 6.563], [1.749, 6.509, 8.064], [8.192, 0.187, 12.979], [0.159, 5.192, 13.012], [5.746, 3.326, 8.785], [9.279, 0.915, 9.265], [5.353, 9.051, 12.271], [5.972, 8.356, 8.986], [3.092, 10.142, 5.374], [4.138, 3.494, 8.634], [6.36, 9.05, 19.49], [0.251, 7.288, 21.226], [0.299, 9.039, 23.181], [3.866, 0.067, 18.154], [1.665, 9.038, 21.706], [1.221, 7.216, 17.277], [2.052, 6.618, 14.97], [6.914, 2.031, 21.724], [10.469, 7.323, 19.119], [5.503, 0.286, 21.236], [8.524, 1.763, 17.13], [6.724, 2.113, 19.583], [9.506, 3.782, 22.816], [8.055, 1.123, 15.133], [8.358, 9.035, 23.246], [10.513, 3.695, 19.014], [1.711, 3.82, 17.772], [8.025, 3.781, 21.438], [4.056, 8.893, 16.038], [6.914, 5.532, 21.724], [3.101, 9.036, 23.24], [8.36, 5.535, 23.246], [1.665, 2.037, 21.703], [1.362, 8.965, 19.466], [5.368, 7.093, 19.158], [4.126, 2.113, 19.536], [9.43, 1.892, 19.043], [6.917, 9.033, 21.72], [6.719, 5.475, 19.572], [7.732, 8.861, 15.501], [5.544, 2.031, 23.197], [5.498, 3.781, 21.238], [1.664, 5.538, 21.706], [2.78, 7.288, 21.422], [9.464, 5.504, 19.306], [8.028, 7.283, 21.433], [9.504, 7.284, 22.816], [5.433, 3.633, 19.103], [4.219, 5.274, 19.047], [5.5, 7.277, 21.237], [8.359, 2.031, 23.25], [9.506, 0.284, 22.815], [5.545, 5.53, 23.197], [2.698, 9.106, 17.426], [0.248, 3.786, 21.225], [5.541, 0.49, 19.136], [7.804, 5.903, 15.717], [5.596, 3.368, 14.708], [0.301, 2.037, 23.182], [2.743, 1.924, 18.009], [9.062, 3.812, 17.512], [4.247, 3.785, 22.818], [5.543, 9.034, 23.187], [2.646, 5.67, 17.912], [1.447, 5.712, 19.544], [2.782, 0.285, 21.42], [10.373, 1.987, 16.324], [4.247, 7.284, 22.818], [3.591, 7.564, 18.387], [9.367, -0.125, 17.363], [10.487, 0.142, 19.131], [2.778, 3.79, 21.422], [0.3, 5.535, 23.183], [7.862, 8.995, 17.806], [0.253, 0.291, 21.224], [4.248, 0.284, 22.817], [6.877, 0.377, 17.606], [1.389, 2.004, 19.584], [8.031, 0.284, 21.43], [8.005, 5.553, 17.823], [3.102, 2.036, 23.233], [3.102, 5.538, 23.238], [2.279, 5.392, 11.639], [5.161, 4.019, 16.078], [4.86, 9.231, 14.933], [3.814, 5.268, 16.161], [9.755, 4.072, 12.308], [7.434, -0.341, 14.467], [1.404, 0.312, 17.656], [2.39, 1.45, 15.723], [0.011, 0.605, 14.184], [2.694, 4.152, 14.04], [4.432, 2.865, 17.262], [2.641, 3.888, 12.392], [2.85, 5.384, 14.939], [6.583, 7.265, 17.655], [9.111, 7.332, 17.566], [5.792, 9.607, 13.829], [9.333, 4.433, 10.848], [8.334, 7.252, 14.902], [9.201, 9.002, 19.454], [6.496, 4.15, 17.357], [10.066, 7.408, 14.934], [0.904, 0.721, 15.737]]}, "run_times": ["melt and quench of 2 cells with the learned potential PET-MAD, 64 runs (166 atoms): 1,975 to 5,824 s each on 4 vCPUs (AMD EPYC, Intel Xeon).", "r²SCAN relaxation, 127 runs (166 atoms): 112 to 1,187 s each on 16 vCPUs (AMD EPYC, Intel Xeon).", "HSE06 single point, 4 runs (166 atoms): 580 to 856 s each on 16 vCPUs (AMD EPYC, Intel Xeon)."]}